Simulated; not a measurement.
{"formula": "ZnPt(CN)4", "space_group": "P4_2/mcm", "property": "surface energy and band edges", "of": {"face": "(1 0 2)", "termination": "N (out of CN), with C (out of CN) at 0.96 Å and CN at 2.49 Å beneath it as cut"}, "method": {"name": "r²SCAN on a slab, with HSE06 for the band edges that are marked so", "program": "dft", "known_error": "In our tests on ten faces, ionisation energies were on average 0.4 eV off in HSE06 and 0.8 in r²SCAN, and up to 1.1 and 1.7 too low (MgO), and seven faces' affinities 0.3 and 0.4 eV off on average, and up to 0.9 and 1.2; the surface energy is untested."}, "notes": ["The band edges are the crystal's own, and leave out the face's states in the gap.", "The cut isn't flat, but goes round some atoms.", "The cut breaks 4.3 Zn–N (1.95 Å) bonds per nm², for the two new faces together.", "The slab is bare and stoichiometric. A learned potential (PET-OMat) chose its cut and starting positions, from which r²SCAN relaxed it, with its middle held. A reconstruction may have been missed.", "The remaining notes are on the crystal's structure and ground state.", "The gap in r²SCAN is typically 20 to 30% too narrow, by our tests.", "With spin–orbit coupling a gap in r²SCAN is usually too narrow, so it needn't be nearer the real one than the gap without."], "caution": "Some of these results are doubtful; see the notes after them.", "values": {"surface_energy_J_per_m2": 0.36, "ionisation_energy_eV": 7.58, "electron_affinity_eV": 3.11, "ionisation_energy_hse06_eV": 8.21, "electron_affinity_hse06_eV": 2.69, "gap_at_face_eV": 4.29, "empty_surface_states_below_conduction_bottom_eV": 0.17, "tensile_surface_stress_averaged_over_directions_N_per_m": 0.5, "outer_atoms_move_out_from_slab_middle_A": {"N": -1.86}}, "structure": {"cell": {"a": 5.357, "c": 13.429}, "sites": [["Zn", "2b", 0, 0, 0.25], ["Pt", "2c", 0.5, 0.5, 0], ["C", "8o", 0.3154, 0.3154, 0.1033], ["N", "8o", 0.2055, 0.2055, 0.1631]], "relaxed_in": "r²SCAN", "starting_structure": "a measured one from the Crystallography Open Database", "slab": {"atoms": 100, "thickness_A": 20.9, "surface_cell": {"a": 5.36, "b": 17.18, "gamma": 90.0}}}, "ground_state": {"method": "r²SCAN", "program": "dft", "energy_above_hull_meV_per_atom": 225, "magnetic_order": "none"}, "notes_on_the_results": {"notes": ["Relaxing moves N atoms by up to 2.6 Å, so the values are of a face that has rearranged, and may no longer end as it was cut.", "The values leave out spin–orbit coupling, which takes the crystal's gap from 4.46 to 4.14 eV, and can move both band edges.", "Another cut of this face gives 0.36 J/m²."]}, "run_times": {"this_property": ["The learned potential PET-OMat, first guess at the structure, which DFT may not use (20 atoms): 16 s on 4 vCPUs (Intel Xeon).", "The learned potential PET-OMat, screening and relaxations of candidate slabs, 4 runs: from 3.2 min (at most 128 atoms, 1 face) to 15 min (at most 128 atoms, 12 faces) on 16 vCPUs (AMD EPYC), summing to 29 min.", "r²SCAN relaxation in a fixed cell, 8 runs (cell with vacuum): from 19 s (60 atoms, 3 k-points, 5 steps) to 8.0 min (200 atoms, 4 k-points, 11 steps) on 16 vCPUs (Intel Xeon), summing to 19 min.", "r²SCAN single point, 18 runs: from 10 s (60 atoms, 3 k-points, cell with vacuum) to 6.8 min (100 atoms, 32 k-points, cell with vacuum) on 16 vCPUs, summing to 28 min.", "r²SCAN single point, 3 runs: from 19 s (20 atoms, 48 k-points) to 28 s (40 atoms, 20 k-points) on 4 vCPUs (Intel Xeon), summing to 70 s.", "r²SCAN single point with band energies, 4 runs (cell with vacuum): from 2.0 min (100 atoms, 8 k-points, bands at 18 k-points) to 6.3 min (200 atoms, 4 k-points, bands at 14 k-points) on 16 vCPUs (Intel Xeon), summing to 13 min.", "r²SCAN single point with band energies (20 atoms, 16 k-points, bands at 1 k-point): 7 s on 4 vCPUs (Intel Xeon).", "HSE06 single point with band energies (20 atoms, 16 k-points, bands at 2 k-points): 12 s on 16 vCPUs (AMD EPYC).", "HSE06 single point, 4 runs (cell with vacuum): from 98 s (60 atoms, 3 k-points) to 18 min (120 atoms, 4 k-points) on 16 vCPUs (Intel Xeon), summing to 25 min.", "Together these used 30 vCPU-hours.", "These runs were for 6 cuts of its faces together."]}}